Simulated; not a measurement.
{"formula": "Sr2HfSnO6", "space_group": "P2_1/c", "property": "refractive index and optical absorption", "method": {"name": "r²SCAN by independent particles, moved to HSE06's gap, without excitons, local fields, phonons or spin–orbit coupling", "program": "dft", "known_error": "In our tests on 54 crystals with direct gaps over 1.2 eV, it missed the refractive index measured below the gap by 3% on average, while Abbe numbers were about a quarter too high, and absorption near the edge was often only half the measured."}, "notes": ["The remaining notes are on the crystal's structure and ground state.", "The gap in r²SCAN is typically 20 to 30% too narrow, by our tests."], "caution": "The crystal's structure or ground state is in some doubt; see the notes after the results.", "values": {"refractive_index_at_long_wavelengths": 1.92, "electronic_permittivity": 3.7, "refractive_index_at_589_nm": 1.95, "birefringence_at_long_wavelengths": 0.009, "birefringence_at_589_nm": 0.009, "abbe_number": 46, "onset_of_direct_absorption_at_1_per_μm_eV": 6.26, "onset_above_band_gap_eV": 0.3, "onset_of_direct_absorption_at_10_per_μm_eV": 6.69, "direct_absorption_at_589_nm_per_μm": 0, "efficiency_of_an_ideal_solar_cell_0.5_μm_thick_by_direct_absorption_percent": 0.0}, "structure": {"cell": {"a": 5.745, "b": 5.762, "c": 9.949, "beta": 125.24}, "sites": [["Sr", "4e", 0.2556, 0.0246, 0.7504], ["Hf", "2a", 0, 0, 0], ["Sn", "2d", 0.5, 0, 0.5], ["O", "4e", 0.1854, 0.0128, 0.2508], ["O", "4e", 0.2549, 0.7189, 0.0346], ["O", "4e", 0.3156, 0.2202, 0.0341]], "relaxed_in": "r²SCAN", "starting_structure": "a calculated one from the Alexandria database"}, "ground_state": {"method": "r²SCAN", "program": "dft", "energy_above_hull_meV_per_atom": 0, "magnetic_order": "none"}, "notes_on_the_results": {"notes": ["Every transition is moved up by 0.97 eV, which makes the least direct gap 6.02 eV, as in HSE06. The band gap in HSE06 is 5.96 eV, and without phonons nothing is absorbed between the two.", "The transition across r²SCAN's least direct gap, at Γ, is forbidden or nearly so: its Kane energy 2|p|²/m is under 0.01 eV. The first transition at that point whose mean Kane energy is 1 eV or more lies 0.23 eV higher.", "The polarisations' onsets lie close together: their spread, from where one reaches 1 per μm to where all do, is 0.05 eV.", "Up to 13 eV, the mean ε₂, smoothed, has peaks of 5.9 at 8.1 eV and 4.7 at 9.8 eV.", "The onsets share the error of HSE06's gap. In our tests on crystals other than halides to which it gave 4 to 6 eV, HSE06 missed 14 measured band gaps by 0.4 eV on average, nearly always too narrow, and 28 edges of absorption by as much, either way.", "The remaining notes are on the crystal's structure and ground state.", "Learned potentials relaxed some other structures of this formula and put them higher, and DFT didn't calculate them, so one may still be lower."]}, "run_times": {"this_property": ["HSE06 single point with band energies (20 atoms, 24 k-points, bands at 6 k-points): 27 s on 16 vCPUs (AMD EPYC).", "r²SCAN single point with independent-particle optics, 2 runs (20 atoms, 72 k-points): 34 s (1 k-point for the optics, 68 empty bands) and 11 min (89 empty bands) on 4 vCPUs (AMD EPYC).", "Together these used 52 vCPU-minutes."]}}